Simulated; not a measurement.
{"formula": "Li2MgIr", "space_group": "P-43m", "property": "relaxed structure and formation energy", "method": {"name": "r²SCAN", "program": "our DFT code", "known_error": "On alloys and other crystals with few anions or none in our tests, it missed measured formation enthalpies by 0.05 eV per atom and volumes by 1.5% on average. Its competing phases and elements may have used one too. Put on one zero, their energies agreed within 0.13 meV per atom in nine of ten, but about one magnetic run in fifty ended in another state."}, "notes": ["A learned potential took the relaxation's first steps, and DFT finished it. No distortion of lower symmetry was looked for, except any that an order of spins or orbitals brings, so the crystal may be unstable against one.", "The values with spin–orbit coupling rest on a further run, with no atom moved. All the others leave it out. In our tests on six compounds, our DFT code and VASP differed by 0.01 eV per atom on average in the coupling's effect on the formation energy.", "The hull is built from a list of measured and predicted phases of these elements, in the same method. Most of those were relaxed by a learned potential and then loosely by DFT, which in a few left the potential's cell as it was.", "In our tests the cohesive energies of 22 transition metals missed by 0.4 eV per atom on average, and a compound carries its elements' errors in proportion.", "The states at the Fermi level are averaged over about 0.1 eV.", "A label such as Li1 counts that element's sites, in the structure's order.", "The formation energy is relative to bcc Li, hcp Mg and fcc Ir.", "Our list of phases has no other structure of this formula, so none was compared."], "values": {"formation_energy_eV_per_atom": -0.153, "energy_above_hull_meV_per_atom": 122, "cohesive_energy_eV_per_atom": 3.15, "band_gap_eV": 0.0, "states_at_fermi_level_per_eV_per_atom": 0.32, "unenhanced_sommerfeld_coefficient_mJ_per_K2_per_mol_of_atoms": 0.75, "density_g_per_cm3": 6.58, "volume_Å3_per_atom": 14.55, "magnetic_order": "none", "formation_energy_with_spin_orbit_eV_per_atom": -0.129, "band_gap_with_spin_orbit_eV": 0.0, "states_at_fermi_level_with_spin_orbit_per_eV_per_atom": 0.36, "dimensions_of_bonding": 3, "is_polar": false, "nearest_neighbours_Å": {"Li–Li": 2.46, "Li–Ir": 2.64, "Mg–Ir": 2.67}, "neighbours": {"Li1": "4 Li at 2.46 Å and 4 Ir at 2.64 Å", "Li2": "4 Li at 2.60 Å, 4 Ir at 2.65 Å and 4 Mg at 3.08 Å", "Li3": "4 Li (1 at 2.46 and 3 at 2.60 Å), 4 Mg (3 at 2.74 and 1 at 2.87 Å) and 3 Ir at 2.95 Å", "Mg1": "4 Ir at 2.69 Å, 4 Li at 2.87 Å and 6 Mg at 3.08 Å", "Mg2": "4 Ir at 2.67 Å, 8 Li (4 at 2.74 and 4 at 3.08 Å) and 2 Mg at 3.08 Å", "Ir": "7 Li (1 at 2.64, 3 at 2.65 and 3 at 2.95 Å) and 4 Mg (3 at 2.67 and 1 at 2.69 Å)"}, "lowest_mixture_of_other_formulas": [{"formula": "LiMg2Ir", "space_group": "Fm-3m", "share_of_atoms": 0.5, "formation_energy_eV_per_atom": -0.354, "structure_is_from": "the Materials Project"}, {"formula": "Li3Ir2", "space_group": "P4_132", "share_of_atoms": 0.312, "formation_energy_eV_per_atom": -0.314, "structure_is_from": "our own calculations"}, {"formula": "Li", "share_of_atoms": 0.188}], "energy_above_that_mixture_meV_per_atom": 122}, "structure": {"cell": {"a": 6.151}, "sites": [["Li", "1a", 0, 0, 0], ["Li", "3d", 0.5, 0, 0], ["Li", "4e", 0.2308, 0.2308, 0.2308], ["Mg", "1b", 0.5, 0.5, 0.5], ["Mg", "3c", 0, 0.5, 0.5], ["Ir", "4e", 0.7526, 0.7526, 0.7526]], "relaxed_in": "r²SCAN", "before_relaxation": {"source": "a calculated one from the Materials Project", "space_group": "P-43m", "cell": {"a": 6.215}, "sites": [["Li", "1a", 0, 0, 0], ["Li", "3d", 0.5, 0, 0], ["Li", "4e", 0.2286, 0.2286, 0.2286], ["Mg", "1b", 0.5, 0.5, 0.5], ["Mg", "3c", 0, 0.5, 0.5], ["Ir", "4e", 0.7525, 0.7525, 0.7525]]}}, "notes_on_the_results": {"notes": ["The relaxed crystal is itself among the listed phases, one from the Materials Project, and the Materials Project or the COD lists a sample in its space group.", "No lower state came from starting with parallel or opposed spins."]}, "run_times": {"relaxation_and_ground_state": ["Our DFT code, r²SCAN single point, 6 runs (16 atoms): from 10 s (128 k-points, light settings) to 30 s (128 k-points, spin-polarised, light settings) on 4 vCPUs (AMD EPYC), summing to 1.9 min.", "Our DFT code, r²SCAN single point, 4 runs (32 atoms, spin-polarised, light settings): from 8 s (4×4×4 k-mesh) to 16 s (64 k-points) on 16 vCPUs (AMD EPYC), summing to 53 s.", "Our DFT code, r²SCAN relaxation (16 atoms, 256 k-points, 4 steps): 13 s on 16 vCPUs (AMD EPYC).", "Our DFT code, r²SCAN single point with band energies (16 atoms, 256 k-points, bands at 72 k-points): 10 s on 16 vCPUs (AMD EPYC).", "Our DFT code, r²SCAN single point with density of states (16 atoms, 5×5×5 k-mesh, 10×10×10 k-mesh for the density of states): 19 s on 4 vCPUs (AMD EPYC).", "Our DFT code, r²SCAN+SOC single point with density of states (16 atoms, 5×5×5 k-mesh, 10×10×10 k-mesh for the density of states): 24 s on 16 vCPUs (AMD EPYC).", "Together these used 35 vCPU-minutes."]}}